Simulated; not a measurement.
{"formula": "BaFeF4", "space_group": "Cmc2_1", "property": "the electronic and static permittivities, Born charges and optical vibrations at Γ", "method": {"name": "the dielectric response, starting from the crystal as relaxed in revPBE", "program": "our DFT code", "run_in": "revPBE", "as_run": ["Our DFT code calculated the response to a field and the vibrations at Γ by perturbation theory in revPBE, for the relaxed crystal, in its magnetic order and averaged over that order's domains."], "by_quantity": ["birefringence: revPBE, of the electrons alone, at long wavelengths; in size", "refractive index: revPBE, of the electrons alone, at long wavelengths"], "in_general": "Perturbation theory gives the electronic permittivity and, except in most magnets, the Born charges. Where it can't take the ground state's functional, another stands in. Harmonic vibrations give the ions' part. Against measurements, r²SCAN's electronic permittivity was typically 5% off (HSE06's 2%), at worst 31% high or 66% low, and the top frequency 3%. Across 120 crystals, r²SCAN's static permittivity was typically 4% off below 20, and 21% above. Our DFT code gives the electrons' response and force constants. A repeat uses VASP. Our own scripts take slopes where runs give only forces or Berry phases, impose symmetry and sum rules, find the modes, and apply Gonze and Lee's formulas.", "caveats": ["In our tests r²SCAN's ε∞ was 7% above measurement in GaAs, but 29% in Cu₂O, whose band edge has d states."]}, "notes": ["Our DFT code calculated the response to a field and the vibrations at Γ by perturbation theory in revPBE, for the relaxed crystal, in its magnetic order and averaged over that order's domains."], "caution": "Some of these results are doubtful; see the notes after them.", "values": {"electronic_permittivity": 2.62, "static_permittivity": 15.8, "refractive_index": 1.62, "birefringence": 0.078, "lowest_optical_vibration_at_Γ_in_cm⁻¹": 44, "highest_vibration_at_Γ_without_the_longitudinal_shift_in_cm⁻¹": 436, "highest_vibration_at_Γ_with_the_longitudinal_shift_in_cm⁻¹": 472}, "structure": {"cell": {"a": 4.358, "b": 15.448, "c": 5.937}, "sites": [["Ba", "4a", 0, 0.1537, 0], ["Fe", "4a", 0, 0.4142, 0.0409], ["F", "4a", 0, 0.086, 0.5596], ["F", "4a", 0, 0.305, 0.2351], ["F", "4a", 0, 0.3307, 0.7631], ["F", "4a", 0, 0.4701, 0.3971]], "relaxed_in": "revPBE", "starting_structure": "a measured one from the Crystallography Open Database"}, "notes_on_the_results": {"notes": ["Electronic permittivity ε∞, with the ions held: 2.76 along a, 2.50 along b and 2.61 along c, with a mean of 2.62. Well below the gap and above the vibrations, the mean gives a refractive index of 1.620, and the birefringence is 0.078. In revPBE, whose gaps are usually too narrow, the least direct gap is only 0.64 eV, so the index and the figures that follow from it may be too large. In our tests r²SCAN's ε∞ was 7% above measurement in GaAs, but 29% in Cu₂O, whose band edge has d states.", "Born charges in e, as means over directions: Ba +2.69 (principal values +2.34, +2.85 and +2.87), Fe +2.29, F1 −1.23 (principal values −1.92, −1.03 and −0.74), F2 −1.29 (principal values −1.51, −1.23 and −1.12), F3 −1.28 (principal values −1.59, −1.22 and −1.04), F4 −1.18 (principal values −1.74, −0.95 and −0.86). For a shift and a field along c they are +2.73, +2.22, −0.97, −1.24, −1.50 and −1.25.", "Static permittivity, with the ions free and the cell held: 11.5 along a, 21.9 along b and 13.9 along c, with a mean of 15.8. Of the 13.1 that the ions add to the mean, 4.56 comes from the vibration at 44 cm⁻¹ (kinetic energy 58% Ba and 33% F), 1.63 from that at 186 cm⁻¹ (59% F and 39% Fe) and 1.41 from that at 117 cm⁻¹ (52% F, 24% Fe and 24% Ba). The polar vibrations' mean frequency, weighted by what each adds and taken over inverse squares, is 65 cm⁻¹.", "Optical vibrations at Γ, without the longitudinal shift, run from 44 to 436 cm⁻¹, and number 33. The lowest one's kinetic energy is 58% Ba and 33% F, and the highest one's 88% F and 12% Fe. With the field that a long polar wave brings, the highest frequency in any direction is 472 cm⁻¹, and that vibration's kinetic energy is 72% F and 27% Fe."], "on_the_method": {"caveats": ["In revPBE, whose gaps are usually too narrow, the least direct gap is only 0.64 eV, so the index and the figures that follow from it may be too large."]}}, "run_times": {"this_calculation": ["Our DFT code, revPBE DFPT Γ-point phonons, permittivity and Born charges with their ground state (24 atoms, 120 k-points, 480-point k-mesh for the field's response in a reduced basis, spin-polarised): 70 min on 32 vCPUs (Intel Xeon)."]}}